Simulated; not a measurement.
{"formula": "ZnMnO3", "space_group": "R-3", "property": "lattice thermal conductivity", "of": {"temperature_K": 600}, "method": {"name": "the phonons' Boltzmann equation with three-phonon, four-phonon and isotope scattering but none by spins, and wave-like tunnelling between branches, on forces from r²SCAN+U", "program": "The DFT code, phono3py 4.13 and FourPhonon 1.3, with our own scripts for the force constants", "known_error": "In our test of r²SCAN near 300 K on 44 crystals that are bonded in three dimensions, it lay typically 13% above single crystals' measured values and 50% above polycrystals', and one in ten was off by a factor of 2. None of those was a metal or a magnet, or held hydrogen."}, "notes": ["The crystal is taken as perfectly ordered, and any mixing of its elements on one kind of site, as in a solid solution, would usually lower the conductivity, and greatly if their masses differ widely.", "The conductivity is a mean over directions, for the perfect lattice as it is at 0 K, whether or not that survives to this temperature.", "The force constants were fitted to the forces in 142 randomly displaced supercells, with Born charges found by perturbation theory with PBEsol+U, on the crystal as relaxed in that, with a U of 3.9 eV on Mn.", "The forces are those of the ferromagnetic state that was calculated, at 0 K. Heat that the spins carry is left out, and so is their scattering of phonons. That scattering would lower the lattice's part, above all where the spins are disordered. In our test at 300 K, MnF₂, MnO and MnTe, and NiO and Fe₂O₃ with a U, came out at 0.7 to 1.4 times their measured conductivities, but Cr₂O₃ at 3.4 times.", "The strongest bonds set the cubic forces' share, which says little of a loosely held atom.", "The carriers' medians are weighted by the heat that each mode carries, and that of the free path needn't be the product of the other two. These medians follow whichever modes still carry the heat, so more scattering can raise them.", "Branches are counted from the lowest at each wavevector.", "The phonons' mesh has 1,089 wavevectors, and a listed mode's share of the heat is that of all its equivalent wavevectors together. The modes nearest Γ also stand for the longer waves that the mesh misses, so their shares, and those of the lowest frequencies, depend on the mesh. The four-phonon rates are sampled at random, so the lifetime and share of a mode that is scattered mostly that way can be far off.", "Tunnelling between branches is in the conductivity, and is left out of the shares of the heat and of the medians.", "The heat capacity and the diffusivity too are the vibrations' alone.", "Wavevectors q are in the reciprocal axes of the conventional cell.", "The remaining notes are on the crystal's structure and ground state.", "In our tests on oxides, the gap in r²SCAN with a U missed measured ones by 0.5 eV on average, and was about as often too wide as too narrow.", "r²SCAN+U can choose the wrong magnetic order, or give one to a crystal that really has none."], "structure": {"cell": {"a": 4.961, "c": 13.756}, "sites": [["Zn", "6c", 0, 0, 0.134], ["Mn", "6c", 0, 0, 0.3409], ["O", "18f", 0.0155, 0.3745, 0.9229]], "relaxed_in": "r²SCAN+U (U = 1.7 eV on Mn)", "starting_structure": "a calculated one from the Materials Project"}, "values": {"conductivity_W_per_m_K": 5.0, "conductivity_by_axis_W_per_m_K": {"a": 5.7, "b": 5.7, "c": 3.5}, "isotopically_pure_conductivity_W_per_m_K": 5.0, "conductivity_in_100_nm_grains_W_per_m_K": 3.7, "conductivity_by_axis_within_one_100_nm_grain_W_per_m_K": {"a": 4.2, "b": 4.2, "c": 2.7}, "frequency_below_which_heat_is_carried_in_100_nm_grains_cm-1": {"50%": 94, "90%": 284}, "percent_of_heat_by_the_lowest_three_branches_in_100_nm_grains": 69, "lattice_thermal_diffusivity_mm2_per_s": 1.3, "isochoric_heat_capacity_MJ_per_m3_K": 3.9, "heat_carriers": {"median_free_path_nm": 20, "median_speed_km_per_s": 3.9, "median_lifetime_ps": 4.3, "percent_of_heat_capacity_that_carries_half_the_heat": 0.56}, "frequency_below_which_heat_is_carried_cm-1": {"50%": 75, "90%": 252}, "percent_of_heat_by_frequency_cm-1": {"0 to 50": 20, "50 to 100": 46, "100 to 150": 15, "150 to 200": 5, "200 to 250": 4, "250 to 300": 3, "300 to 350": 1, "350 to 400": 1, "over 400": 4}, "percent_of_heat_by_branch": {"1": 17, "2": 37, "3": 23, "4": 2, "5": 3, "6": 2, "7 to 30": 15}, "modes_that_carry_the_most_heat": [{"branch": 3, "at": "q = (1/11, 0, 0)", "equivalent_wavevectors": 6, "frequency_cm-1": 55, "speed_km_per_s": 7.6, "lifetime_ps": 21, "percent_of_heat": 10.3}, {"branch": 2, "at": "q = (1/11, 0, 0)", "equivalent_wavevectors": 6, "frequency_cm-1": 30, "speed_km_per_s": 4.3, "lifetime_ps": 47, "percent_of_heat": 7.3}, {"branch": 2, "at": "q = (0, 1/11, 1/3)", "equivalent_wavevectors": 6, "frequency_cm-1": 43, "speed_km_per_s": 4.0, "lifetime_ps": 28, "percent_of_heat": 3.9}, {"branch": 2, "at": "q = (1/11, 0, 1/3)", "equivalent_wavevectors": 6, "frequency_cm-1": 44, "speed_km_per_s": 4.0, "lifetime_ps": 26, "percent_of_heat": 3.6}, {"branch": 2, "at": "q = (1/11, 1/11, 0)", "equivalent_wavevectors": 6, "frequency_cm-1": 52, "speed_km_per_s": 4.0, "lifetime_ps": 21, "percent_of_heat": 2.4}, {"branch": 3, "at": "q = (0, 0, 1/3)", "equivalent_wavevectors": 2, "frequency_cm-1": 55, "speed_km_per_s": 6.7, "lifetime_ps": 13, "percent_of_heat": 2.3}, {"branch": 3, "at": "q = (1/11, 0, 1/3)", "equivalent_wavevectors": 6, "frequency_cm-1": 72, "speed_km_per_s": 6.6, "lifetime_ps": 5.0, "percent_of_heat": 1.9}, {"branch": 1, "at": "q = (0, 1/11, 1/3)", "equivalent_wavevectors": 6, "frequency_cm-1": 41, "speed_km_per_s": 4.4, "lifetime_ps": 11, "percent_of_heat": 1.9}], "heat_capacity_weighted_anharmonic_linewidth_percent_of_frequency": 3.1, "cubic_forces_at_classical_thermal_displacements_percent_of_harmonic": 19, "four_phonon_percent_of_heat_carrying_phonons_scattering": 20, "tunnelling_percent_of_conductivity": 10}, "ground_state": {"method": "r²SCAN+U", "program": "dft", "energy_above_hull_meV_per_atom": 8, "magnetic_order": "ferromagnetic"}, "notes_on_the_results": {"notes": ["The conductivity would be 25% higher without four-phonon scattering, and unchanged in the relaxation-time approximation.", "Our own correction for the longest sound waves, which phono3py's mesh samples poorly, gives 13% of the conductivity.", "The grains' walls are taken to scatter every phonon. The conductivity in grains includes 0.51 W/(m K) of tunnelling, which was calculated again with the walls' scattering added to the modes' widths. The values by axis within one grain include tunnelling.", "Tunnelling isn't calculated again for the mean values without four-phonon scattering and with one isotope of each element, but is held at 0.51 W/(m K).", "By the fitted force constants, the lowest optical mode at Γ is 140 cm⁻¹, moving the atoms mostly along c, with 97% of its kinetic energy on Zn; and the lowest mode of the waves that double the cell, at q = (0, 0, 3/2), is 74 cm⁻¹, moving the atoms mostly perpendicular to c, with 43% of its kinetic energy on Mn, 31% on O and 26% on Zn. A mode can be low because its atoms are heavy, so these shares needn't show which atom is held most loosely.", "A separate calculation of its harmonic spectrum, by frozen waves, found no imaginary mode at its own wavevectors."]}, "run_times": {"this_property": ["Drawing of randomly displaced supercells: 2 s on 4 vCPUs (AMD EPYC).", "r²SCAN+U single point, 114 runs (spin-polarised): from 9 s (50 atoms, 6 k-points) to 21 s (50 atoms, 16 k-points) on 16 vCPUs, summing to 25 min.", "r²SCAN+U single point, 32 runs (spin-polarised): from 16 s (30 atoms, 9 k-points) to 26 s (40 atoms, 2×2×2 k-mesh) on 4 vCPUs (AMD EPYC), summing to 11 min.", "PBEsol+U single point, 2 runs (10 atoms, spin-polarised): 3 s (98 k-points) and 21 s (432 k-points) on 4 vCPUs (Intel Xeon).", "PBEsol+U relaxation (10 atoms, 98 k-points, spin-polarised, 5 steps): 6 s on 16 vCPUs (AMD EPYC).", "PBEsol+U single point with band energies (10 atoms, 432 k-points, bands at 142 k-points, spin-polarised): 11 s on 16 vCPUs (Intel Xeon).", "PBEsol+U single point with band energies (10 atoms, 432 k-points, bands at 57 k-points, spin-polarised): 21 s on 4 vCPUs (Intel Xeon Platinum 8488C).", "PBEsol+U DFPT permittivity and Born charges with their ground state (10 atoms, 196 k-points, 256-point k-mesh for the field's response in a reduced basis, 1,152-point k-mesh for the sum of the electric susceptibility, spin-polarised): 2.0 min on one H100 GPU.", "phono3py and FourPhonon, phonon Boltzmann transport with three-phonon scattering and randomly sampled four-phonon processes, after a fit of force constants to given forces (10 atoms, 1,089 three-phonon q-points): 3.5 min on 16 vCPUs (AMD EPYC).", "Together these used 8.5 vCPU-hours and 2.0 min of an H100."]}}